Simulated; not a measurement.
{"formula": "KBF4", "space_group": "Pnma", "property": "Bader charges", "method": {"name": "r²SCAN, with Bader's analysis of the density", "program": "our DFT code", "known_error": "In our tests on over 100 crystals, our DFT code's and VASP's mean charges of an element differed by 0.01 e in the median, and by about 0.3 e at most, in perchlorates, where our DFT code's match a calculation with all the electrons."}, "notes": ["A Bader charge is not an oxidation state: in a salt it's usually smaller, and in an alloy it also counts how the atoms share the space.", "Our own script averages the atoms' charges, and gives any maximum of the density on a bond between two like atoms of a non-metal or metalloid to those atoms.", "The remaining notes are on the crystal's structure and ground state.", "The gap of a halide in r²SCAN is typically 25 to 35% too narrow, by our tests."], "caution": "The crystal's structure or ground state is in some doubt; see the notes after the results.", "structure": {"cell": {"a": 8.577, "b": 5.389, "c": 6.964}, "sites": [["K", "4c", 0.1829, 0.25, 0.1594], ["B", "4c", 0.066, 0.25, 0.6886], ["F", "4c", 0.1878, 0.25, 0.5551], ["F", "4c", 0.4217, 0.25, 0.9029], ["F", "8d", 0.0789, 0.0381, 0.806]], "relaxed_in": "r²SCAN", "starting_structure": "a measured one from the Crystallography Open Database"}, "values": {"mean_charges_e": {"K": 0.93, "B": 2.52, "F": -0.86}, "mean_basin_volumes_Å3": {"K": 18.7, "B": 1.0, "F": 15.1}}, "ground_state": {"method": "r²SCAN", "program": "our DFT code", "energy_above_hull_meV_per_atom": 0, "magnetic_order": "none"}, "notes_on_the_results": {"notes": ["The remaining notes are on the crystal's structure and ground state.", "Only estimates put some other structures of this formula higher, so one may still be lower. They rest partly on a stored DFT result in ABINIT's r²SCAN, shifted by a fit to the scale of our DFT code's r²SCAN, and partly on a structure that a learned potential relaxed, and DFT didn't."]}, "run_times": {"this_property": ["Our DFT code, r²SCAN single point with Bader charges (24 atoms, 120 k-points): 25 s on 4 vCPUs (AMD EPYC)."]}}